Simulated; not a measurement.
{"formula": "Ce2PuO4Se", "space_group": "P4/mmm", "property": "band gap", "method": {"name": "HSE06, without phonons or spin–orbit coupling", "program": "dft", "known_error": "We have no test on such magnets, and in our tests on four magnetic dioxides of actinides HSE06 missed the measured gap by 0.3 eV on average."}, "notes": ["Whether the gap is direct is judged in the zone of the magnetic cell, which is twice as large as the crystal's primitive cell and folds its bands.", "Spin–orbit coupling, which is left out, splits a partly filled f shell, and may change this gap markedly.", "The remaining notes are on the crystal's structure and ground state.", "A partly filled 5f shell has several states in r²SCAN, and a calculation can end in one that is up to 0.1 eV per atom above the lowest, with another gap and another ranking of the magnetic orders.", "An order of f orbitals can distort a crystal far more here than it really does.", "r²SCAN puts the filled 5f levels of plutonium too high and the empty ones too low, so the real gap may be much wider than r²SCAN's, as it was by 1.5 to 2 eV in our tests of three dioxides.", "r²SCAN+U can choose the wrong magnetic order, or give one to a crystal that really has none."], "caution": "The crystal's structure or ground state is in some doubt; see the notes after the results.", "structure": {"cell": {"a": 3.917, "c": 9.004}, "sites": [["Ce", "2g", 0, 0, 0.2855], ["Pu", "1c", 0.5, 0.5, 0], ["O", "4i", 0, 0.5, 0.1495], ["Se", "1d", 0.5, 0.5, 0.5]], "relaxed_in": "r²SCAN+U (U = 1 eV on Ce)", "starting_structure": "a calculated one from the Alexandria database"}, "values": {"band_gap_eV": 1.24, "gap_type": "indirect", "least_direct_gap_eV": 1.41, "band_gap_with_spin_orbit_eV": null, "sizes_of_the_largest_moments_within_atomic_spheres_μB": {"Pu": 3.73, "Ce": 0.91}}, "ground_state": {"method": "r²SCAN+U", "program": "dft", "energy_above_hull_meV_per_atom": 5, "band_gap_eV": 0.17, "band_gap_with_spin_orbit_eV": 0.12, "magnetic_order": "antiferromagnetic"}, "notes_on_the_results": {"notes": ["HSE06 with spin–orbit coupling isn't set up here for magnets. The change that the coupling makes in r²SCAN+U would leave a gap of 1.19 eV, but what it does to this partly filled shell there needn't hold in HSE06.", "The remaining notes are on the crystal's structure and ground state.", "The ground state's moments on plutonium are the spins alone, without the orbital moments that spin–orbit coupling brings. The real moments on plutonium, and their order, may be quite different, or they may vanish.", "An order of the f orbitals strains the crystal by up to 1.0% and shifts atoms by up to 0.06 Å, which is averaged out in the structure that is given."]}, "run_times": {"this_property": ["HSE06 single point with band energies, 3 runs (16 atoms, 36 k-points, spin-polarised): from 27 min to 87 min (both of those: bands at 5 k-points) on 16 vCPUs (Intel Xeon), summing to 3.1 h.", "PBEsol+U single point, with its SCF unconverged, 2 runs (16 atoms, 12 k-points, spin-polarised): 5.0 to 14 min each on 4 vCPUs (Intel Xeon).", "PBEsol+U single point (16 atoms, 12 k-points, spin-polarised): 3.5 min on 16 vCPUs (Intel Xeon).", "PBEsol+U single point (16 atoms, 12 k-points, spin-polarised): 33 s on 4 vCPUs (Intel Xeon).", "PBEsol+U search for the lowest filling of the orbitals (16 atoms, 12 k-points, spin-polarised, light settings): 5.0 min on 4 vCPUs (Intel Xeon).", "Together these used 52 vCPU-hours."]}}